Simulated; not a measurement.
{"formula": "Ca2TiTaO6", "space_group": "P2_1/m", "property": "electric field gradients and quadrupole couplings", "method": {"name": "r²SCAN+U (U = 1.4 eV on Ti)", "program": "dft", "known_error": "In our tests on 74 crystals, none a known magnet or with a U, 83 quadrupole couplings lay typically 10% from the measured ones, but small ones can be far off, and in four salts with nearly degenerate d orbitals Fe's Mössbauer splittings were mostly 1.6 to 3 times too large."}, "notes": ["The gradients are for atoms at rest. Vzz is the tensor's principal value of largest size. A coupling is the size of eQVzz/h, for the isotope's tabulated quadrupole moment Q (Stone, IAEA, INDC(NDS)-0833, 2021). A site's number counts its element's sites in the structure's order.", "Spin–orbit coupling is left out, which can move the gradients at and beside Ta. In our tests it moved some heavy elements' by next to nothing, and Bi's in Bi₂Se₃ by over half.", "The gradients are those of the magnetic state, whose order, uneven filling of the orbitals or slight distortion can give a site a gradient or an asymmetry that the structure's symmetry forbids. Where it makes a site's atoms differ, the largest is given. An NQR line leaves out the hyperfine field of that order, which would split it.", "The remaining notes are on the crystal's structure and ground state.", "r²SCAN+U can choose the wrong magnetic order, or give one to a crystal that really has none.", "A U can give moments to a compound with one d electron that really has none, as it does the metal SrVO₃, and VO₂, whose ions really pair."], "caution": "The crystal's structure or ground state is in some doubt; see the notes after the results.", "structure": {"cell": {"a": 5.478, "b": 7.697, "c": 5.656, "beta": 90.24}, "sites": [["Ca", "2e", 0.0143, 0.25, 0.4382], ["Ca", "2e", 0.4858, 0.25, 0.9547], ["Ti", "2a", 0, 0, 0], ["Ta", "2d", 0.5, 0, 0.5], ["O", "2e", 0.5974, 0.25, 0.5297], ["O", "2e", 0.9083, 0.25, 0.0253], ["O", "4f", 0.2117, 0.0489, 0.6964], ["O", "4f", 0.3058, 0.0507, 0.2136]], "relaxed_in": "r²SCAN+U (U = 1.4 eV on Ti)", "starting_structure": "a calculated one from the Materials Project"}, "values": {"sites": {"Ca1": {"Vzz_1e21_V_per_m2": -2.21, "asymmetry": 0.13, "isotope": "43Ca", "quadrupole_coupling_size_MHz": 2.18, "highest_NQR_line_MHz": 0.467}, "Ca2": {"Vzz_1e21_V_per_m2": -2.04, "asymmetry": 0.17, "isotope": "43Ca", "quadrupole_coupling_size_MHz": 2.02, "highest_NQR_line_MHz": 0.431}, "Ti": {"Vzz_1e21_V_per_m2": 4.22, "asymmetry": 0.49, "Vzz_axis": "at 30° to its shortest bond (to O)", "isotope": "49Ti", "quadrupole_coupling_size_MHz": 25.2, "highest_NQR_line_MHz": 5.26}, "Ta": {"Vzz_1e21_V_per_m2": 18.8, "asymmetry": 0.15, "isotope": "181Ta", "quadrupole_coupling_size_MHz": 1439, "highest_NQR_line_MHz": 308}, "O1": {"Vzz_1e21_V_per_m2": 2.11, "asymmetry": 0.28, "isotope": "17O", "quadrupole_coupling_size_MHz": 1.3, "highest_NQR_line_MHz": 0.385}, "O2": {"Vzz_1e21_V_per_m2": 0.8, "asymmetry": 0.79, "isotope": "17O", "quadrupole_coupling_size_MHz": 0.496, "highest_NQR_line_MHz": 0.136}, "O3": {"Vzz_1e21_V_per_m2": -1.74, "asymmetry": 0.53, "isotope": "17O", "quadrupole_coupling_size_MHz": 1.08, "highest_NQR_line_MHz": 0.308}, "O4": {"Vzz_1e21_V_per_m2": -1.79, "asymmetry": 0.44, "isotope": "17O", "quadrupole_coupling_size_MHz": 1.11, "highest_NQR_line_MHz": 0.321}}}, "ground_state": {"method": "r²SCAN+U", "program": "dft", "energy_above_hull_meV_per_atom": 0, "magnetic_order": "antiferromagnetic"}, "notes_on_the_results": {"notes": ["The remaining notes are on the crystal's structure and ground state.", "The electrons with a U may settle in several states, and this is the lowest that a search found in this cell."]}, "run_times": {"this_property": ["r²SCAN+U single point with electric field gradients (40 atoms, 90 k-points, spin-polarised): 96 s on 16 vCPUs (AMD EPYC)."]}}